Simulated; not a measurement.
{"formula": "Ca5ZnO6", "space_group": "C2/m", "property": "point defect", "of": {"defect": "interstitial Ca"}, "method": {"name": "HSE06 supercell at one k-point, with the atoms held where r²SCAN left them after a search in PBEsol, and corrected for its size", "program": "VASP 6.6.1, with our DFT code for the band gap and the permittivities, and pydefect 0.10.1 for the correction"}, "notes": ["Charges from +2 to 0 were calculated, in a supercell of 72 atoms whose images lie 10.0 Å apart. There, at one mean-value k-point, away from Γ, VASP relaxed seven defect structures with PBEsol, and then, with r²SCAN, the best at each charge that the defect held. A relaxation stops, often at its first step in the second functional, once it is predicted to gain under 4 meV more in the first or 8 meV in the second, and that gain is counted. One that runs out of steps may have up to 50 meV left. The size correction (after Kumagai and Oba) uses a static permittivity of 27 to 72 by axis.", "The remaining notes are on the crystal's structure and ground state.", "The gap in r²SCAN is typically 20 to 30% too narrow, by our tests."], "caution": "Some of these results are doubtful; see the notes after them.", "values": {"host_band_gap_eV": 5.14, "stable_charges": [2, 1, 0], "further_charges_may_be_stable": true, "transition_levels": [{"charges": "+2/+1", "above_valence_band_eV": 4.46, "below_conduction_band_eV": 0.69}, {"charges": "+1/0", "above_valence_band_eV": null, "below_conduction_band_eV": null}]}, "structure": {"cell": {"a": 5.769, "b": 10.009, "c": 5.758, "beta": 109.37}, "sites": [["Ca", "2a", 0, 0, 0], ["Ca", "4g", 0, 0.3361, 0], ["Ca", "4h", 0, 0.1672, 0.5], ["Zn", "2d", 0, 0.5, 0.5], ["O", "4i", 0.2589, 0, 0.7417], ["O", "8j", 0.2444, 0.3381, 0.7465]], "relaxed_in": "r²SCAN", "starting_structure": "a calculated one from the Alexandria database"}, "ground_state": {"method": "r²SCAN", "program": "our DFT code", "energy_above_hull_meV_per_atom": 58, "magnetic_order": "none"}, "notes_on_the_results": {"notes": ["VASP then ran HSE06 on two of the defect's structures and on the perfect cell, with the atoms held. Those are the states that were stable in r²SCAN or might become so, and the hybrid hasn't tested any other charge. The valence-band top is the perfect cell's highest level, moved by r²SCAN's step from its k-point to the true top, and the gap of 5.1 eV is HSE06's by our DFT code.", "As the Fermi level rises through the gap, the defect's charge goes from +2 to +1, then 0. (+2/+1) lies 4.46 eV above the valence-band top and 0.69 eV below the conduction-band bottom. (+1/0) isn't settled: at a charge of 0, a further electron may well be held like the one before it, but this method can't show by how much. It isn't known whether the defect can turn negative.", "Counting from the valence-band top, the study from r²SCAN's energies, in the same gap, has (+2/+1) at 3.91 eV; (+1/0) not settled. That study's energy at a charge of +1 isn't plain r²SCAN's, whose self-interaction tends to spread a carrier. The trapped electron's energy is taken from its orbital, as calculated in the same structure without that carrier. Not all of that study's levels are settled.", "At a charge of +2, it has 6 O at 2.23 to 2.56 Å and 1 Zn at 2.43 Å, and one Zn atom has moved 2.1 Å away from it. At a charge of +1, with one unpaired electron and 39% of the atoms' spin on one Zn, it has 6 O at 2.33 to 2.38 Å and 1 Zn at 2.82 Å, and one Zn atom has moved 2.7 Å away from it.", "With self-interaction taken out, the study in r²SCAN traps an electron 1.23 eV from the conduction-band bottom, at a charge of +1. Methods can differ by half an eV or more on such a carrier, even on one structure.", "Only its likeliest places were calculated, so a lower one may have been missed. At a charge of +2 and +1 it has pushed one Zn so far that it may have taken that atom's site, and left that atom as the interstitial. The two may then cost less apart. Only the nearest neighbours are listed, so longer bonds may be left out.", "HSE06 often makes so wide a gap too narrow, by a few tenths of an eV or, in the widest, by over 2 eV, so levels may lie further from one edge or both than is given, and one just inside the true gap may be missed."], "on_the_method": {"known_error": "This sort of defect wasn't checked systematically, but donors' levels deeper than 0.1 eV were 0.3 eV from measured ones on average, and anion vacancies' 0.5 eV."}}, "run_times": {"this_property": ["Our DFT code, r²SCAN single point (12 atoms, 4×4×4 k-mesh): 4 s on 4 vCPUs (AMD EPYC 9R45).", "Our DFT code, HSE06 single point with band energies (12 atoms, 36 k-points, bands at 4 k-points): 48 s on 16 vCPUs (AMD EPYC).", "Our DFT code, r²SCAN single point with band energies (12 atoms, 5×5×5 k-mesh, bands at 4 k-points): 12 s on 4 vCPUs (AMD EPYC).", "Our DFT code, r²SCAN DFPT Γ-point phonons, permittivity and Born charges with their ground state (12 atoms, 4×4×4 k-mesh, further k-points of its own for the field's response): 31 s on 16 vCPUs (AMD EPYC).", "pydefect, finite-size charge corrections, 14 runs: 2 to 4 s each on 4 vCPUs, summing to 33 s.", "Its runs, timed or not, include those on the perfect crystal, and the semilocal search for the defect's structures."]}}